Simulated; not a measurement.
{"formula": "Zr3Pd2Zn", "space_group": "P4/mmm", "property": "orbital make-up of the electronic states", "method": {"name": "r²SCAN, with Löwdin's projections of the states", "program": "our DFT code", "known_error": "In our tests on 61 crystals, our DFT code and VASP agreed within 0.05 eV on a centre and 1 point on a share nine times in ten, but another choice of orbitals often changes a share by 10 to 60% of itself, and typically moves a centre by 0.1 eV, or by 0.3 for an early metal's d and 0.7 for a metal's p."}, "notes": ["Our DFT code projects the states on free atoms' orbitals, made orthogonal by Löwdin's method, and our own script averages over energy, so counts and shares are approximate.", "A shell's centre is the mean energy of the middle 80% of its filled states, over all its element's atoms, and its marks are the means around their 10% and 90% points. Its count includes its share of the bonds, so a formally empty shell has one too.", "In our tests against measurement (in arXiv:1505.05245 and arXiv:2007.11150), r²SCAN put the d states of Zn and Cd 1.6 to 3.2 eV too high.", "Energies are from the Fermi level, and states are counted down to −12 eV, or −17 for Zr 4d and Zn 3d. A shell may have gaps between its marks, so its centre is a mean and needn't be a level. Weight in a distant band can pull a mark far out, and the centre too.", "Densities of states are of both spins, and are converged to about 5%, except beside narrow peaks and in dips. Those at the Fermi level are averaged over about 0.1 eV, so beside a steep edge they take in its tail.", "The rest of the states lies in shells that aren't named, such as most elements' outer s, or in no orbital, as between the atoms. Most metals' empty p shells aren't projected on, so their neighbours' counts and shares take in part of that weight."], "values": {"filled_shells": {"Zr 4d": {"electrons_per_atom": 3.1, "centre_eV": -2.19, "lower_mark_eV": -4.9, "upper_mark_eV": -0.2}, "Pd 4d": {"electrons_per_atom": 9.2, "centre_eV": -3.88, "lower_mark_eV": -4.8, "upper_mark_eV": -2.4}, "Zn 3d": {"electrons_per_atom": 9.9, "centre_eV": -7.45, "lower_mark_eV": -7.6, "upper_mark_eV": -7.3}}, "states_at_the_fermi_level_per_eV_per_atom": 0.9, "mean_states_per_eV_per_atom_in_ranges_from_the_fermi_level": {"−1.5 to 0 eV": 0.69, "−0.3 to 0 eV": 0.92, "0 to 0.3 eV": 0.96, "0 to 1.5 eV": 0.98}, "shares_at_the_fermi_level_percent": {"Zr 4d": 72, "Pd 4d": 14, "the rest": 14}, "states_at_the_fermi_level_per_eV_per_atom_of_its_element": {"Zr 4d": 1.3, "Pd 4d": 0.37, "Zn 3d": 0.013}}, "structure": {"cell": {"a": 3.42, "c": 9.479}, "sites": [["Zr", "1a", 0, 0, 0], ["Zr", "2g", 0, 0, 0.335], ["Pd", "2h", 0.5, 0.5, 0.1664], ["Zn", "1d", 0.5, 0.5, 0.5]], "relaxed_in": "r²SCAN", "starting_structure": "a calculated one from the Alexandria database"}, "ground_state": {"method": "r²SCAN", "program": "our DFT code", "energy_above_hull_meV_per_atom": 75, "magnetic_order": "none"}, "notes_on_the_results": {"notes": ["Within 1.5 eV of the Fermi level the density of states, per eV and atom and averaged over about 0.1 eV, is highest (1.37) at +0.50 eV. It stays above half of that from −0.33 to +1.48 eV. Within 1.5 eV of the Fermi level it is lowest (0.55) at −1.25 eV."]}, "run_times": {"this_property": ["Our DFT code, r²SCAN single point with density of states (6 atoms, 400 k-points, 2,527-point k-mesh for the density of states): 34 s on 4 vCPUs (AMD EPYC)."]}}